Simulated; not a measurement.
{"formula": "TiFe6Al6", "space_group": "Immm", "property": "surface energy and work function", "of": {"face": "(1 0 1)", "terminations": ["2 Al, with 4 Fe at 0.72 Å beneath it as cut", "TiFe2Al2, with 2 Al at 1.40 Å beneath it as cut"]}, "method": {"name": "r²SCAN on a slab", "program": "dft", "known_error": "In our r²SCAN tests on four faces of Fe and Ni, work functions were 0.25 to 1.0 eV too low, and Fe's mean surface energy matched measurement; other magnets' are untested."}, "notes": ["The slab was started in the crystal's magnetic order, and no other was tried at the face.", "The surface stress is rough: in our test on one face of a metal, it went from 0.8 to 1.9 N/m with the mesh and the thickness.", "The moments are sizes, for each element's outermost atoms, however deep those lie. Each is within a sphere whose radius is about 0.4 of its atom's shortest bond, so a change in that bond at the face changes the value by that alone.", "The cut breaks 19.4 Al–Al (2.81 to 3.15 Å), 19.4 Fe–Al (2.51 to 2.55 Å), 9.7 Fe–Fe (2.44 to 2.45 Å), 9.7 Ti–Fe (3.18 to 3.23 Å) and 7.3 Ti–Al (2.87 to 2.88 Å) bonds per nm², for the two new faces together.", "The slab's two sides differ, so its energy and stress are their means, and any pair of numbers is in the order of the terminations.", "The slab is bare and stoichiometric. A learned potential (PET-OMat) chose its cut and starting positions, from which r²SCAN relaxed it, with its middle held. A reconstruction may have been missed, and no other thickness was tried.", "The remaining notes are on the crystal's structure and ground state.", "r²SCAN can give a metal moments that are too large, or that the real one lacks, and can choose the wrong order."], "values": {"mean_surface_energy_J_per_m2": 2.14, "work_function_eV": [4.43, 4.4], "mean_tensile_surface_stress_averaged_over_directions_N_per_m": 0.3, "outer_atoms_move_out_from_slab_middle_A": [{"Al": -0.1}, {"Fe": 0.02, "Al": 0.02, "Ti": -0.33}], "moment_within_spheres_of_topmost_atoms_μB": [{"Fe": 2.56}, {"Fe": 2.83}], "their_moment_within_spheres_in_the_crystal_μB": [{"Fe": 2.16}, {"Fe": 2.15}]}, "structure": {"cell": {"a": 4.896, "b": 8.423, "c": 8.46}, "sites": [["Ti", "2a", 0, 0, 0], ["Fe", "4h", 0, 0.2584, 0.5], ["Fe", "8k", 0.25, 0.25, 0.25], ["Al", "4g", 0, 0.3275, 0], ["Al", "4i", 0, 0, 0.3402], ["Al", "4j", 0.5, 0, 0.1779]], "relaxed_in": "r²SCAN", "starting_structure": "a calculated one, made by putting other elements into a structure from the Materials Project or the Crystallography Open Database and relaxing it with the learned potential PET-OMat", "slab": {"atoms": 39, "thickness_A": 12.7, "surface_cell": {"a": 6.45, "b": 6.45, "gamma": 98.5}}}, "ground_state": {"method": "r²SCAN", "program": "dft", "energy_above_hull_meV_per_atom": 0, "magnetic_order": "ferromagnetic"}, "run_times": {"this_property": ["The learned potential PET-OMat, first guess at the structure, which DFT may not use (13 atoms): 9 s on 4 vCPUs (Intel Xeon).", "The learned potential PET-OMat, screening and relaxations of candidate slabs, 3 runs (at most 96 atoms): from 68 s (1 face) to 3.2 min (12 faces) on 16 vCPUs (AMD EPYC), summing to 6.0 min.", "r²SCAN relaxation in a fixed cell, 4 runs (spin-polarised, cell with vacuum): from 89 s (39 atoms, 40 k-points, 5 steps) to 2.6 min (39 atoms, 36 k-points, 6 steps) on 16 vCPUs, summing to 7.8 min.", "r²SCAN single point, 8 runs (spin-polarised): from 1.7 min (52 atoms, 60 k-points, cell with vacuum) to 5.7 min (26 atoms, 660 k-points) on 16 vCPUs, summing to 22 min.", "Together these used 9.6 vCPU-hours.", "These runs were for 4 cuts of its faces together."]}}